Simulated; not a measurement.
{"what": "Modifying a surface, as before an etch: added O, on Si₀.₅Ge₀.₅(100)-(2×1), with one Cl on each dimer atom", "coverage": "24 O atoms in the cell, which is 19.6 per nm², or 3 for each (1×1) cell of the unreconstructed face", "series": "The coverage changes, through 1, 2, 4, 8, 16 and 24 in the cell.", "method": "Plane-wave PAW DFT in our DFT code, with a smooth cutoff centred on 570 eV, a Γ-centred 3×3 mesh, a dipole correction, and Gaussian smearing of 0.02 eV, extrapolated to zero. Slabs and gases were relaxed in r²SCAN+rVV10. RPBE, rev-vdW-DF2 and HSE06 are single points on the r²SCAN+rVV10 structures and lattice, and of those only rev-vdW-DF2 has dispersion. The cell keeps the untreated lattice, so a modified layer can be strained. Energies have no zero-point, thermal or spin–orbit terms, and none is a barrier. Each slab's energy had a search for lower electronic states, spin-polarised ones included (a lighter one in HSE06). Each gas is the lowest of a few shapes, in each functional's own lowest spin, which needn't be the measured ground state.", "starting_surface": "Cl₈Ge₂₈H₁₆Si₂₈, over 122.5 Å². The slab was cut from the bulk crystal, with 7 atomic layers and an H-capped back. The lowest 2 layers and their H are held. The alloy is one random arrangement, with each layer half Ge and every dimer Si–Ge, whereas Ge gathers at a real face.", "search": "Basin hopping with short anneals, on the learned potentials PET-MAD-XS and PET-MAD-S (1.6), which have no spin, tried 16,538 structures, with the added atoms on the surface, in its bonds and beneath it. From the lowest, 200 more were tried on another learned potential. The lowest structures at a neighbouring coverage (after a further search) were also tried here, first on a learned potential. The surface's own atoms could move, but none was added or lost. A structure didn't count if a molecule had come off, if two like added atoms had bonded, if one lay among the held atoms, or if it stood over 6 Å above the starting top. In a rebuilt layer Si and Ge could change places, so its mean, and its step from a plain overlayer, can include that gain. DFT calculated 22 of them and relaxed 14, with PET-MAD-S choosing the optimiser's steps. The lowest in this cell needn't be the real surface's form, nor one that it can reach.", "known_errors": "This kind's check against measurements passed for structures, and missed for energies and levels. In r²SCAN+rVV10, 25 bond lengths of adatoms on metals, Si and Ge were off by a mean 1.3% (0.03 Å), and the commonest site was right in all 30 layers, though for I on Ni(100) the lowest structure was a rebuilt one, and not the measured overlayer. It overbound H, O, Cl and I on metals by a mean 12% of the bond to the free atom (0.41 eV in 14 cases, against a mark of 8%), and by 28% in the four with a halogen. On those 14, rev-vdW-DF2 erred by 12% and RPBE by 5%. They take the lowest calculated coverage, which can be below the measured one. In r²SCAN+rVV10, eight changes of a work function, ionisation energy or electron affinity were off by a mean 38% (0.51 eV, against a mark of 25%), and 11 of 12 measured signs were right. The largest error was 87% (2.6 eV), for O on diamond, where the search found a rebuilt layer that the real surface needn't have. No binding energy was checked on a semiconductor. Against nine measured enthalpies of reactions among main-group gases, the bare electronic energies were off by a mean 2% (0.16 eV) in r²SCAN+rVV10, 8% in RPBE, 5% in rev-vdW-DF2 and 2% in HSE06. Against four of tungsten's fluorides, which also lack spin–orbit coupling, r²SCAN+rVV10 overbound by a mean 7% (0.9 eV). Removal energies haven't been checked against measurements, and aren't etch rates. They can jump by several eV between coverages, with how well the hole heals. Of about 1,600 whose remaining atoms another calculation also reached, a fifth were over 10% lower with the rest in its lowest known form. RPBE's removal energies can be far below the others'. In one test each on Si, TiN and HfO₂, relaxing the slabs in RPBE at its own volume raised them by 1, 5 and 19% (up to 0.65 eV), which closed under a fifth of that difference. A second search, twice as hard and from another seed, ended over 0.05 eV a cell above or below the first in 3 of 78 plain overlayers, and in 33 of 76 rebuilt layers. Those 33 differed by a median 3% of the mean reaction energy (0.04 eV), and four by over 10%. On the same structures and one k-point, VASP differed from our DFT code by a mean 0.7% in both 173 reaction energies (0.01 eV) and 100 removal energies (0.03 eV). Lower structures can still have been missed. A rebuilt layer's shift of levels depends on the structure that its search ended in, which all the methods share. In 76 such layers a second search moved it by a mean 22% (0.24 eV) in r²SCAN+rVV10, and by up to 2 eV, with a change of sign. It moved 78 plain overlayers' shifts by a mean 4%, and seven of those by 0.05 to 0.5 eV.", "lowest_structure_in_r²SCAN+rVV10": "Back bonds broken in the cell: 33. Added atoms that lie beneath a neighbour: 14. Atoms other than H, N, O, S and halogens that lie over 1.2 Å from the starting places that they best match: 6 Ge (up to 7.6 Å; 2 lifted by over 1.5 Å, and at most 6.6) and 6 Si (up to 4.8 Å; 4 lifted by over 1.5 Å, and at most 4.3). With so many moved, another matching of the atoms could give far fewer broken and new bonds. New bonds among the surface's own atoms: 6 Ge–Ge.", "reaction_energies_eV (negative is downhill)": [{"reaction": "1/2 O₂(g) → O(surface)", "mean_from_the_starting_surface": {"r²SCAN+rVV10": -3.92, "RPBE": -3.31, "rev-vdW-DF2": -3.76, "HSE06": -3.72}, "methods_on_its_sign": "they agree", "mean_from_16_to_24_in_the_cell": {"r²SCAN+rVV10": -3.57, "RPBE": -3.02, "rev-vdW-DF2": -3.49, "HSE06": -3.35}}, {"reaction": "O(g) → O(surface)", "mean_from_the_starting_surface": {"r²SCAN+rVV10": -6.76, "RPBE": -6.21, "rev-vdW-DF2": -6.84, "HSE06": -6.43}, "methods_on_its_sign": "they agree"}, {"reaction": "H₂O(g) → O(surface) + H₂(g)", "mean_from_the_starting_surface": {"r²SCAN+rVV10": -1.44, "RPBE": -0.95, "rev-vdW-DF2": -1.34, "HSE06": -1.1}, "methods_on_its_sign": "they agree"}], "taking_off_an_atom": {"about": "The energy to take one atom of the surface into the gas, alone or with ligands from within 5 Å. PET-MAD-S ranked up to 12 unlike atoms that have enough within that reach, mostly with only their own and the nearest others, and DFT relaxed what the easiest of those left behind. That had no further search, so each value is an upper bound on its reaction's energy in this cell. A lone atom was taken from a modified site. Bonds and moves are net changes, since a like atom can drop into the hole. Only these products were tried.", "from_this_surface": [{"leaves_as": "SiCl(g)", "its_unpaired_electrons_in_r²SCAN+rVV10": 1, "energy_eV": {"r²SCAN+rVV10": 7.34, "RPBE": 6.37, "rev-vdW-DF2": 7.02, "HSE06": 7.02}, "methods_on_the_sign": "they agree", "bonds_cut": {"Si–O": 4, "Si–Cl": 1}, "net_bonds_gained_by_the_rest": {"Ge–O": 3, "Si–O": 1, "Ge–Ge": -2}, "its_ligands": "It had none of its 1 ligand, and took 1 from other atoms.", "atoms_tried": 4, "largest_move_of_the_rest_Å": 2.41}, {"leaves_as": "GeCl(g)", "its_unpaired_electrons_in_r²SCAN+rVV10": 1, "energy_eV": {"r²SCAN+rVV10": 4.31, "RPBE": 2.98, "rev-vdW-DF2": 3.95, "HSE06": 3.81}, "methods_on_the_sign": "they agree", "bonds_cut": {"Ge–Ge": 1, "Ge–O": 1, "Ge–Cl": 1}, "net_bonds_gained_by_the_rest": {"Ge–O": 1, "Ge–Cl": -1}, "its_ligands": "It had 1 of its 1 ligand already.", "atoms_tried": 2, "largest_move_of_the_rest_Å": 1.71}, {"leaves_as": "SiO(g)", "its_unpaired_electrons_in_r²SCAN+rVV10": 0, "energy_eV": {"r²SCAN+rVV10": 6.38, "RPBE": 5.36, "rev-vdW-DF2": 5.78, "HSE06": 6.21}, "methods_on_the_sign": "they agree", "bonds_cut": {"Si–O": 4}, "net_bonds_gained_by_the_rest": {"Ge–O": 2, "Si–O": 1, "Ge–Ge": -1}, "its_ligands": "It had 1 of its 1 ligand already.", "atoms_tried": 4, "largest_move_of_the_rest_Å": 2.06}, {"leaves_as": "GeO(g)", "its_unpaired_electrons_in_r²SCAN+rVV10": 0, "energy_eV": {"r²SCAN+rVV10": 2.84, "RPBE": 1.86, "rev-vdW-DF2": 2.53, "HSE06": 2.57}, "methods_on_the_sign": "they agree", "bonds_cut": {"Ge–Cl": 2, "Si–O": 1}, "net_bonds_gained_by_the_rest": {"Si–Cl": 1}, "its_ligands": "It had 1 of its 1 ligand already.", "atoms_tried": 2, "largest_move_of_the_rest_Å": 2.8}], "from_the_starting_surface": [{"leaves_as": "SiCl(g)", "its_unpaired_electrons_in_r²SCAN+rVV10": 1, "energy_eV": {"r²SCAN+rVV10": 5.52, "RPBE": 4.19, "rev-vdW-DF2": 4.82, "HSE06": 5.25}, "methods_on_the_sign": "they agree", "bonds_cut": {"Ge–Si": 3}, "its_ligands": "It had 1 of its 1 ligand already.", "atoms_tried": 5, "largest_move_of_the_rest_Å": 1.07, "with_the_rest_in_its_lowest_known_form": {"about": "Another calculation reached a lower structure of the remaining atoms, from another starting surface on the same held atoms. Getting there from this one may take several hops, which weren't calculated.", "energy_eV": {"r²SCAN+rVV10": 4.73, "RPBE": 3.87, "rev-vdW-DF2": 4.17, "HSE06": 4.58}}}, {"leaves_as": "GeCl(g)", "its_unpaired_electrons_in_r²SCAN+rVV10": 1, "energy_eV": {"r²SCAN+rVV10": 5.09, "RPBE": 3.73, "rev-vdW-DF2": 4.45, "HSE06": 4.82}, "methods_on_the_sign": "they agree", "bonds_cut": {"Ge–Ge": 2, "Ge–Si": 1}, "its_ligands": "It had 1 of its 1 ligand already.", "atoms_tried": 6, "largest_move_of_the_rest_Å": 0.96, "with_the_rest_in_its_lowest_known_form": {"about": "Another calculation reached a lower structure of the remaining atoms, from another starting surface on the same held atoms. Getting there from this one may take several hops, which weren't calculated.", "energy_eV": {"r²SCAN+rVV10": 4.63, "RPBE": 3.32, "rev-vdW-DF2": 3.97, "HSE06": 4.39}}}]}, "the_modified_layer": {"about": "All in r²SCAN+rVV10, as means over each group. For the surface's own atoms, two numbers are the values before and after the modification. Bonds are judged by distance. A back bond joins two of the starting surface's atoms, other than H and terminal groups, and counts as broken once it's 25% longer or another atom has gone into it. ICOHP (more negative for a stronger covalent bond, and not a bond energy) and the bond order ICOBI come from our DFT code's own, still provisional projection, and compare only between bonds of the same elements. Bader's charges are left out where their basins are in doubt. Löwdin's depend on the projection, and show only trends.", "added_atoms": [{"atoms": "9 O, bonded to 2 Si", "height_over_those_Å": 0.23, "Bader_charge_e": -1.69, "Löwdin_charge_e": -0.82, "O–Si": {"length_Å": 1.62, "range_Å": [1.59, 1.66], "ICOHP_eV": -8.76, "ICOBI": 0.75}}, {"atoms": "8 O, bonded to 2 Si, with at least one of those over 0.6 Å above it", "height_over_those_Å": 0.05, "Bader_charge_e": -1.68, "Löwdin_charge_e": -0.81, "O–Si": {"length_Å": 1.628, "range_Å": [1.59, 1.66], "ICOHP_eV": -8.63, "ICOBI": 0.75}}, {"atoms": "6 O, bonded to 1 Ge and 1 Si, with at least one of those over 0.6 Å above it", "height_over_those_Å": -0.06, "Bader_charge_e": -1.49, "Löwdin_charge_e": -0.77, "O–Ge": {"length_Å": 1.787, "range_Å": [1.75, 1.82], "ICOHP_eV": -7.01, "ICOBI": 0.82}, "O–Si": {"length_Å": 1.612, "ICOHP_eV": -9.29, "ICOBI": 0.79}}, {"atoms": "1 O, bonded to 1 Ge and 1 Si", "height_over_those_Å": 0.31, "Bader_charge_e": -1.51, "Löwdin_charge_e": -0.79, "O–Si": {"length_Å": 1.608, "ICOHP_eV": -9.64, "ICOBI": 0.84}, "O–Ge": {"length_Å": 1.811, "ICOHP_eV": -6.69, "ICOBI": 0.71}}], "lowest_and_highest_added_atom_over_the_starting_top_Å": [-5.29, 2.36], "mean_distance_to_the_nearest_like_added_atom_Å": {"O": 2.6}, "the_surface's_atoms": [{"atoms": "3 Ge, bonded to 1 O of the added atoms", "rise_Å": 0.07, "Bader_charge_e": [0.2, 0.88], "change_of_Löwdin_charge_e": 0.44, "back_bonds_an_atom": {"before": 3.3, "kept": 0.7, "broken": 2.7, "new": {"Ge": 1.3}}, "kept_back_bonds": {"to": "Ge", "length_Å": [2.445, 2.674], "ICOHP_eV": [-5.13, -3.58], "ICOBI": [0.881, 0.69]}}, {"atoms": "2 lifted Ge, bonded to 1 O of the added atoms", "rise_Å": 5.14, "Bader_charge_e": [0.04, 1.2], "change_of_Löwdin_charge_e": 0.58, "back_bonds_an_atom": {"before": 3.5, "kept": 0.0, "broken": 3.5, "new": {"Ge": 0.5}}}, {"atoms": "1 Ge, bonded to 2 O of the added atoms", "rise_Å": 0.54, "Bader_charge_e": [-0.11, 1.27], "change_of_Löwdin_charge_e": 0.97, "back_bonds_an_atom": {"before": 4.0, "kept": 1.0, "broken": 3.0, "new": {"Ge": 1.0}}, "kept_back_bonds": {"to": "Ge", "length_Å": [2.442, 2.51], "ICOHP_eV": [-4.93, -5.0], "ICOBI": [0.875, 0.798]}}, {"atoms": "3 Si, bonded to 1 O of the added atoms", "rise_Å": 0.0, "Bader_charge_e": [0.25, 1.11], "change_of_Löwdin_charge_e": 0.53, "back_bonds_an_atom": {"before": 4.0, "kept": 3.0, "broken": 1.0}, "kept_back_bonds": {"to": "Ge, Si", "length_Å": [2.38, 2.367], "ICOHP_eV": [-5.5, -5.63], "ICOBI": [0.91, 0.884]}}, {"atoms": "2 Si, bonded to 2 O of the added atoms", "rise_Å": -0.03, "Bader_charge_e": [0.17, 1.99], "change_of_Löwdin_charge_e": 1.1, "back_bonds_an_atom": {"before": 4.0, "kept": 1.5, "broken": 2.5}, "kept_back_bonds": {"to": "Ge, Si", "length_Å": [2.402, 2.35], "ICOHP_eV": [-5.35, -5.8], "ICOBI": [0.908, 0.854]}}, {"atoms": "5 Si, bonded to 3 O of the added atoms", "rise_Å": 0.78, "Bader_charge_e": [0.44, 2.94], "change_of_Löwdin_charge_e": 1.37, "back_bonds_an_atom": {"before": 3.6, "kept": 0.6, "broken": 3.0}, "kept_back_bonds": {"to": "Ge", "length_Å": [2.392, 2.366], "ICOHP_eV": [-5.41, -5.81], "ICOBI": [0.896, 0.812]}}, {"atoms": "1 lifted Si, bonded to 3 O of the added atoms", "rise_Å": 2.36, "Bader_charge_e": [0.84, 3.3], "change_of_Löwdin_charge_e": 1.31, "back_bonds_an_atom": {"before": 3.0, "kept": 0.0, "broken": 3.0}}, {"atoms": "1 Si, bonded to 4 O of the added atoms", "rise_Å": 0.7, "Bader_charge_e": [0.1, 3.35], "change_of_Löwdin_charge_e": 1.8, "back_bonds_an_atom": {"before": 4.0, "kept": 0.0, "broken": 4.0}}, {"atoms": "3 lifted Si, bonded to 4 O of the added atoms", "rise_Å": 3.12, "Bader_charge_e": [0.48, 3.36], "change_of_Löwdin_charge_e": 1.66, "back_bonds_an_atom": {"before": 3.7, "kept": 0.0, "broken": 3.7}}], "broken_back_bonds_in_the_cell": 33}, "levels_eV": {"about": "The edges are the highest filled and lowest empty levels on the mesh, from the vacuum over the top face. The whole slab's are often states of its untreated back, so the upper half's take only levels with a third or more of their weight above about the starting slab's middle, and can jump by 1 eV or more as a level crosses that share. They are a thin slab's, which may be surface states, and aren't the bulk's ionisation energy or electron affinity.", "edges": {"r²SCAN+rVV10": {"before": {"whole_slab": [-6.29, -5.0], "upper_half": [-6.29, -5.0]}, "after": {"whole_slab": [-5.78, -4.71], "upper_half": [-5.78, -4.71]}}, "HSE06": {"before": {"whole_slab": [-6.58, -4.89], "upper_half": [-6.58, -4.89]}, "after": {"whole_slab": [-5.98, -4.46], "upper_half": [-5.98, -4.46]}}}, "rise_of_the_vacuum_level_over_the_held_atoms'_potential": {"r²SCAN+rVV10": -0.39, "RPBE": -0.45, "rev-vdW-DF2": -0.46, "HSE06": -0.43}}, "other_structures": {"others_that_r²SCAN+rVV10_relaxed_to_within_0.01_to_0.2_eV_a_cell": 4, "some_with_other_sites_or_bonds (which needn't be the next lowest)": [{"r²SCAN+rVV10_energy_above_this_one_eV_a_cell": 0.02, "added_atoms": "9 O bonded to 2 Si, with at least one of those over 0.6 Å above it; 6 O bonded to 2 Si; 5 O bonded to 1 Ge and 1 Si, with at least one of those over 0.6 Å above it; 4 O bonded to 1 Ge and 1 Si. Broken bonds of the surface's own: 32. New ones: 7."}, {"r²SCAN+rVV10_energy_above_this_one_eV_a_cell": 0.08, "added_atoms": "8 O bonded to 2 Si; 8 O bonded to 2 Si, with at least one of those over 0.6 Å above it; 4 O bonded to 1 Ge and 1 Si; 4 O bonded to 1 Ge and 1 Si, with at least one of those over 0.6 Å above it. Broken bonds of the surface's own: 33. New ones: 6."}]}, "structure": {"about": "Relaxed in r²SCAN+rVV10, in Cartesian Å, and without its 32 deepest atoms.", "cell": [[11.067, 0.0, 0.0], [0.0, 11.067, 0.0], [0.0, 0.0, 31.0]], "added": ["O 8.19 7.25 15.53", "O 10.47 7.38 14.20", "O 2.11 7.44 13.96", "O 8.63 9.23 13.85", "O 0.69 9.61 13.73", "O 9.91 0.33 13.07", "O 8.18 6.89 12.89", "O 7.38 11.02 12.38", "O 1.31 0.56 12.18", "O 4.97 9.94 11.88", "O 0.47 7.73 11.87", "O 6.15 5.59 11.66", "O 9.30 9.56 11.31", "O 5.51 1.38 11.30", "O 2.73 8.96 10.82", "O 8.43 6.07 10.42", "O 2.70 1.35 10.01", "O 0.08 1.43 10.00", "O 5.17 8.19 9.94", "O 4.33 10.50 9.35", "O 6.83 6.85 8.55", "O 1.90 10.60 8.33", "O 7.86 4.52 8.27", "O 1.02 2.77 7.89"], "others": ["Ge 6.73 6.71 16.42", "Cl 5.00 8.21 15.12", "Cl 6.22 4.89 15.10", "Cl 0.91 1.19 15.05", "Ge 3.37 6.48 14.82", "Cl 5.16 0.66 14.23", "Si 8.87 7.65 14.14", "Si 0.70 8.01 13.45", "Si 0.40 0.09 13.44", "Cl 0.62 4.40 13.40", "Cl 3.86 3.48 12.83", "Si 8.78 10.30 12.67", "Cl 8.47 3.96 12.57", "Ge 4.57 5.83 12.47", "Si 5.78 0.21 12.36", "Si 7.75 5.73 11.87", "Ge 1.83 3.83 11.72", "Si 1.41 1.59 10.95", "Ge 2.90 5.67 10.56", "Si 4.26 9.40 10.55", "Ge 1.52 7.67 10.46", "Ge 6.72 2.30 10.30", "Cl 10.46 4.21 9.74", "Ge 9.39 9.89 9.59", "Si 8.17 6.00 8.82", "Si 3.18 0.42 8.76", "Si 10.76 2.41 8.74", "Ge 7.73 0.33 8.65", "Ge 11.05 8.35 8.60", "Ge 5.12 3.13 8.44", "Si 5.68 7.97 8.40", "Ge 3.37 4.92 8.34", "Ge 9.70 6.88 7.21", "Si 9.40 1.32 7.21", "Ge 6.83 9.64 7.14", "Si 1.22 9.70 7.14", "Si 6.79 4.04 7.09", "Ge 4.11 6.86 7.07", "Si 1.60 4.05 7.00", "Ge 4.16 1.48 6.96", "Si 0.07 5.49 5.80", "Ge 10.99 0.09 5.79", "Ge 2.67 8.33 5.77", "Si 8.31 8.28 5.75", "Ge 8.25 2.78 5.74", "Si 5.53 11.06 5.72", "Ge 5.58 5.54 5.67", "Si 2.80 2.75 5.53"]}, "run_times": ["r²SCAN+rVV10 relaxation of the starting surface in our DFT code, with other functionals' single points (80 atoms): 622 s on 16 vCPUs (AMD EPYC).", "r²SCAN+rVV10 relaxations of a gas in our DFT code, with other functionals' single points, 8 runs (1 to 3 atoms): 29 to 800 s each on 8 vCPUs (AMD EPYC).", "relaxations with the treatment undone, on the learned potential PET-MAD-S (1.6): 63 s on 16 vCPUs (AMD EPYC 9755).", "r²SCAN+rVV10 relaxations of the surfaces that products leave behind, in our DFT code, with other functionals' single points (78 atoms): 17,823 s on 16 vCPUs (AMD EPYC 9755).", "HSE06 single points in our DFT code, from r²SCAN+rVV10's states (78 atoms): 5,052 s on 32 vCPUs (AMD EPYC 9755).", "a look for atoms to remove, on the learned potential PET-MAD-S (1.6): 67 s on 16 vCPUs (Intel Xeon).", "basin hopping on the learned potentials PET-MAD-XS and PET-MAD-S (1.6), 5 runs (104 atoms): 2,614 to 4,030 s each on 16 vCPUs (AMD EPYC, Intel Xeon).", "random changes to structures, with no calculation: 5 s on 4 vCPUs (AMD EPYC).", "relaxations with a learned potential, and not DFT, 4 runs (104 atoms): 1 to 27 s each on one shared H100.", "r²SCAN+rVV10 relaxations of a coverage's candidates in our DFT code, with other functionals' single points, 3 runs (104 atoms): 1,950 to 7,295 s each on 16 vCPUs (AMD EPYC 9755, Intel Xeon, Intel Xeon 6975P-C).", "r²SCAN+rVV10 relaxations of the surfaces that products leave behind, in our DFT code, with other functionals' single points, 2 runs (102 atoms): 6,150 to 11,561 s each on 32 vCPUs (AMD EPYC 9755, Intel Xeon).", "HSE06 single points in our DFT code, from r²SCAN+rVV10's states, 2 runs (102 atoms): 97 to 253 s each on one H100."]}